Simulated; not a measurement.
{"formula": "Nb2WSe4S2", "space_group": "P3m1", "property": "effective masses", "method": {"name": "HSE06 without spin–orbit coupling or phonons, as the bare bands' conductivity masses, averaged over each edge's carriers at 300 K", "program": "dft"}, "notes": ["The magnetic cell is 4 times as large as the crystal's primitive cell. That folds the bands, so the next band can be the same one, brought from another wavevector.", "The masses are averaged over any magnetic domains, with the moments held in their order, which a real crystal may have lost at 300 K.", "Holes at 300 K, from the DFT code's levels in HSE06, without spin–orbit coupling, which isn't set up here for magnets. The sums are on a k-mesh of 3,456 points, which is filled where there are carriers. HSE06's levels were found at 234 distinct points, and give a gap of 0.31 eV.", "Spin–orbit coupling on its heavy atoms can change the masses markedly.", "The remaining notes are on the crystal's structure and ground state.", "r²SCAN+rVV10 can give a metal moments that are too large, or that the real one lacks, and can choose the wrong order."], "caution": "Some of these results are doubtful; see the notes after them.", "values": {"electron_mass_mₑ": 1.7, "electron_mass_in_the_lightest_direction_mₑ": 1.2, "electron_mass_in_the_heaviest_direction_mₑ": "over 50", "electron_density_of_states_mass_mₑ": 2.0, "effective_density_of_conduction_states_at_300_K_per_cm3": 7e+19, "hole_mass_mₑ": 0.77, "hole_mass_in_the_lightest_direction_mₑ": 0.71, "hole_mass_in_the_heaviest_direction_mₑ": 0.8, "hole_density_of_states_mass_mₑ": 0.7, "effective_density_of_valence_states_at_300_K_per_cm3": 1.5e+19}, "structure": {"cell": {"a": 3.357, "c": 19.852}, "sites": [["Nb", "1a", 0, 0, 0], ["Nb", "1b", "1/3", "2/3", 0.332], ["W", "1a", 0, 0, 0.6519], ["Se", "1a", 0, 0, 0.2461], ["Se", "1a", 0, 0, 0.418], ["Se", "1b", "1/3", "2/3", 0.0859], ["Se", "1b", "1/3", "2/3", 0.914], ["S", "1b", "1/3", "2/3", 0.5761], ["S", "1b", "1/3", "2/3", 0.7277]], "relaxed_in": "r²SCAN+rVV10", "starting_structure": "a calculated one from the Alexandria database"}, "ground_state": {"method": "r²SCAN+rVV10", "program": "dft", "energy_above_hull_meV_per_atom": 67, "magnetic_order": "antiferromagnetic"}, "notes_on_the_results": {"notes": ["Electrons at 300 K, from the DFT code's levels in HSE06, without spin–orbit coupling, which isn't set up here for magnets. The sums are on a k-mesh of 2,304 points, which is filled where there are carriers. HSE06's levels were found at 817 distinct points, and give a gap of 0.31 eV.", "Over all their valleys, the conductivity mass is 1.16 mₑ in the ab plane and 220 along c, with a harmonic mean of 1.74. The density-of-states mass is 1.98 mₑ, and so the complexity factor is 1.2, which is that mass over the conductivity mass's harmonic mean in all three directions, both unrounded, to the power 3/2. Among the calculated states within 0.1 eV of the edge and the valleys within 0.2 eV, the next band of its spin lies at least 0.03 eV higher at the same wavevector.", "A mass over 50 mₑ is only rough.", "HSE06 can misplace one valley against another by 0.1 eV. The assured values, the least that are left with any one moved that far, though none beyond 0.2 eV is moved towards the edge, are 1.57 mₑ for the density-of-states mass and 1.2 for the complexity factor. With such a move either way, of the farther valleys too, or with none, the conductivity mass is estimated at 0.95 to 2.30 mₑ in whichever direction is then lightest, and 160 to over 1000 in the heaviest.", "The least direct gap is only 0.31 eV. Light masses often go nearly as that gap, and then share HSE06's error in it. Their mean at 300 K can be well above the mass at the edge itself.", "Over all their valleys, the conductivity mass is 0.80 mₑ in the ab plane and 0.71 along c, with a harmonic mean of 0.77. The density-of-states mass is 0.70 mₑ, and so the complexity factor is 0.9, which is that mass over the conductivity mass's harmonic mean in all three directions, both unrounded, to the power 3/2. Among the calculated states within 0.1 eV of the edge, the next band of its spin lies at least 0.28 eV lower at the same wavevector.", "HSE06 can hold up moments and open a false gap in a compound of a 4d or 5d metal that is really a metal, as many ruthenates and molybdates are.", "The remaining notes are on the crystal's structure and ground state.", "The ground state's bands, in r²SCAN+rVV10, touch or overlap only slightly, and that functional can close a real gap."], "on_the_method": {"known_error": "We have no test on magnets or on so narrow a gap, and in our tests on 15 crystals without moments and with gaps over 1 eV, HSE06's electron masses were typically 10% from the measured ones, while holes' are less sure."}}, "run_times": {"this_property": ["HSE06 single point with band energies, 141 runs (36 atoms, 10 k-points, spin-polarised): from 14 min (bands at 4 k-points) to 62 min (bands at 7 k-points) on 32 vCPUs, summing to 86 h.", "PBEsol+U single point, 6 runs (36 atoms, 6 k-points, spin-polarised): 94 s to 5.5 min each on 4 vCPUs (Intel Xeon), summing to 16 min.", "PBEsol+U single point (36 atoms, 6 k-points, spin-polarised): 2.9 min on 16 vCPUs (AMD EPYC).", "PBEsol+U search for the lowest filling of the orbitals (36 atoms, 6 k-points, spin-polarised, light settings): 3.7 min on 16 vCPUs (Intel Xeon).", "Together these used 2764 vCPU-hours."]}}